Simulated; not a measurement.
{"formula": "Cu2In2SeS3", "space_group": "C2", "property": "point defect", "of": {"defect": "Cu on In's site"}, "method": {"name": "r²SCAN supercell at one k-point, searched from several starting structures in PBEsol, corrected for its size, and set against HSE06's band edges", "program": "VASP 6.6.1, with our DFT code for the band edges and the permittivity, and pydefect 0.10.1 for the correction", "known_error": "This sort of defect wasn't checked systematically, but donors' levels deeper than 0.1 eV were 0.4 eV from measured ones on average, and anion vacancies' 0.6 eV; formation energies were 0.5 eV off for Schottky and Frenkel pairs, nearly all in halides, and a like calculation of neutral oxygen vacancies was 0.8 eV off."}, "notes": ["Charges from +2 to −4 were calculated, in a supercell of 48 atoms whose images lie 10.5 Å apart. There, at one mean-value k-point, away from Γ, VASP relaxed 21 defect structures with PBEsol, and then, with r²SCAN, the best at each charge that the defect held. A relaxation stops, often at its first step in the second functional, once it is predicted to gain under 4 meV more in the first or 8 meV in the second, and that gain is counted. One that runs out of steps may have up to 50 meV left. The size correction (after Kumagai and Oba) uses a static permittivity of 11.1 to 11.9 by axis, from our DFT code's perturbation theory with r²SCAN. That functional gives this crystal a direct gap of only 0.29 eV, so the permittivity is a rough one, from a coarse k-mesh that avoids the points of high symmetry.", "Where Cu has a partly filled d or f shell, its levels are less sure, since r²SCAN misplaces such a shell.", "Only the nearest neighbours are listed, so longer bonds may be left out.", "The remaining notes are on the crystal's structure and ground state.", "r²SCAN puts Cu's and Ag's filled d levels too high, so such a compound's gap is typically 0.6 to 1.1 eV too narrow, and can close."], "caution": "Some of these results are doubtful; see the notes after them.", "structure": {"cell": {"a": 12.565, "b": 5.593, "c": 5.586, "beta": 116.28}, "sites": [["Cu", "4c", 0.1324, 0, 0.3984], ["In", "4c", 0.1263, 0.4805, 0.8717], ["Se", "2a", 0, 0.7727, 0], ["S", "2b", 0, 0.2086, 0.5], ["S", "4c", 0.25, 0.7368, 0.7243]], "relaxed_in": "r²SCAN", "starting_structure": "a calculated one from the Open Quantum Materials Database"}, "values": {"host_band_gap_eV": 1.09, "stable_charges": null, "transition_levels": [{"charges": "+1/0", "above_valence_band_eV": null, "below_conduction_band_eV": null}, {"charges": "0/-1", "above_valence_band_eV": null, "below_conduction_band_eV": null}, {"charges": "-1/-2", "above_valence_band_eV": null, "below_conduction_band_eV": null}], "formation_energy_with_fermi_level_at_valence_band_top_eV": {"+1": null, "0": null, "-1": null, "-2": 2.11}, "formation_energy_with_fermi_level_in_mid_gap_eV": null, "growth_for_these_energies": {"favours_the_defect": "most", "chemical_potentials_from_elements_at_0_K_eV": {"Cu": 0.0, "In": -1.27}, "in_equilibrium_with": ["solid CuInSe₂ from the Materials Project", "solid Cu₂InS₃ from Alexandria"]}, "opposite_growth": {"chemical_potentials_from_elements_at_0_K_eV": {"Cu": 0.0, "In": -0.49}, "in_equilibrium_with": ["solid CuInS₂ from the Materials Project", "solid InSe from the Materials Project"], "adds_to_formation_energy_eV": 0.78}, "unpaired_electrons": {"+1": 1, "0": 0, "-1": 1, "-2": 0}}, "ground_state": {"method": "r²SCAN", "program": "our DFT code", "energy_above_hull_meV_per_atom": 3, "magnetic_order": "none"}, "notes_on_the_results": {"notes": ["Aligned by the mean electrostatic potential, HSE06's valence-band top lies 0.66 eV below r²SCAN's, and its conduction-band bottom 0.12 eV above r²SCAN's, whose gap is 0.30 eV with the supercell's settings. Unless it is said below, a deep level stays put while those edges move, so its depth changes by that edge's shift.", "At a charge of +1 and −1 the hole has a wide orbital made of the band's own states, so that hole's energy is counted from the valence-band top, and moves with it from r²SCAN to HSE06. It isn't clear whether one of its orbitals shifts with a band edge from r²SCAN to HSE06, which leaves its donor level, its acceptor level, its formation energy and its level (−1/−2) unsettled.", "At a charge of −2, it has 3 S at 2.29 to 2.32 Å and 1 Se at 2.48 Å, where In had 3 S at 2.50 Å and 1 Se at 2.59 Å. At a charge of −1, with one unpaired electron, it has 3 S at 2.30 Å and 1 Se at 2.46 Å, where In had 3 S at 2.50 Å and 1 Se at 2.59 Å. At a charge of +1, with one unpaired electron, it has 3 S at 2.29 Å and 1 Se at 2.45 Å, where In had 3 S at 2.50 Å and 1 Se at 2.59 Å.", "These energies put the crystal 3 meV per atom above its competing phases of other formulas, which is within the functional's error, so it is taken as level with them, which narrows the chemical potentials' range or fixes them.", "At a charge of +1 the defect can capture an electron from the conduction-band bottom, which frees 0.58 eV. Its luminescence isn't settled, since its level (+1/0) turns on whether one of its orbitals moves with a band edge, which is in doubt, so these numbers are only for information. The atoms then move, by 0.9 amu^½ Å in mass-weighted distance, and give 0.06 eV to phonons, so the emission peaks at 0.52 eV. Of that relaxation, 0.04 eV is the correction for the cell's size, mostly for the ions' polarisation beyond it. The motion and its forces are only those within the cell. They relax too little within the cell for the phonons' energy to be told from noise, but by a classical estimate the band is 0.14 eV wide at half its height at 300 K. As it came, that energy is 25 meV, for a Huang–Rhys factor of 2.6, which is only for information. The two states' parabolas cross 1.0 eV up, which is the classical barrier to capture without light. Any error in HSE06's gap passes into these energies. This capture is at the level (+1/0), 0.50 eV above the valence-band top and 0.58 eV below the conduction-band bottom. That isn't among the levels above, since the state at a charge of 0 misses being stable by 0.17 eV where it comes nearest. In that state, it has 3 S at 2.28 to 2.32 Å and 1 Se at 2.45 Å, where In had 3 S at 2.50 Å and 1 Se at 2.59 Å.", "The closed shell at a charge of 0 came out unstable beside a stable open one, from whose structure it wasn't started. So a lower form or spin of it may have been missed, and its energy and levels aren't settled. That charge may be the lowest in mid-gap, so the energy there isn't settled.", "These numbers aren't settled, and are only for information. The charges that came out stable are +1, −1 and −2. With the Fermi level at the valence-band top, the formation energy came out at 0.85 eV at a charge of +1, 1.36 eV at 0 and 1.51 eV at −1. Counted from the valence-band top, the runs put the level (+1/−1) at 0.33 eV and the level (−1/−2) at 0.60 eV. In mid-gap the formation energy came out at 0.97 eV.", "With the Fermi level at the valence-band top, the formation energy is 2.05 eV at a charge of +2. By these runs that charge is never stable, and in a larger cell the defect may not keep it.", "With the Fermi level less than 0.03 eV below the conduction-band bottom its energy is below zero, so it would form until it had pushed the Fermi level back."]}, "run_times": {"this_property": ["Our DFT code, r²SCAN single point (8 atoms, 48 k-points): 8 s on 4 vCPUs (AMD EPYC).", "Our DFT code, HSE06 single point (8 atoms, 100 k-points): 77 s on 16 vCPUs (AMD EPYC).", "Our DFT code, r²SCAN single point with band energies (8 atoms, 135 k-points, bands at 4 k-points): 17 s on 4 vCPUs (AMD EPYC).", "Our DFT code, r²SCAN DFPT permittivity and Born charges with their ground state (8 atoms, 48 k-points): 1.9 min on 16 vCPUs (AMD EPYC).", "Our DFT code, r²SCAN DFPT Γ-point phonons with their ground state (8 atoms, 48 k-points): 12 min on 16 vCPUs (AMD EPYC).", "pydefect, finite-size charge corrections, 22 runs: 1 to 3 s each on 4 vCPUs (AMD EPYC), summing to 42 s.", "Its runs, timed or not, include those on the perfect crystal, and any on an element, but not those behind its hull of competing phases."]}}